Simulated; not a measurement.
{"formula": "NaCl", "space_group": "Fm-3m", "property": "the gap in a hybrid whose exact exchange follows the crystal's screening at every distance", "method": {"name": "a range-separated dielectric-dependent hybrid, starting from the crystal as relaxed in r²SCAN", "program": "dft", "run_in": "DD-RSH-CAM", "in_general": "DD-RSH-CAM (Chen et al., 2018, Phys. Rev. Materials 2, 073803) has full exact exchange at short range, and at long range a share 1/ε∞, by r²SCAN. Elements beyond Ni bring spin–orbit coupling, except beside some lanthanides. Zero-point motion is omitted. On 37 semiconductors without O or Cu, at measured cells, its mean error was 0.16 eV, and plain HSE06's 0.22. Many oxides' gaps are 0.5 to 1 eV too wide. The DFT code gives the permittivity, the screening and the levels. Our own scripts fit the range, and find the band edges, taking levels between the k-mesh's points from a like hybrid of shorter range."}, "notes": ["The DFT code calculated the crystal as relaxed in r²SCAN, with no atom moved, and made its orbitals self-consistent in the dielectric-dependent hybrid DD-RSH-CAM. Here its share of exact exchange falls from 100% at short range to 41.4% at long range, and the rest is PBE's. The share is half way down when two electrons are 0.38 Å apart.", "The share at long range is the inverse of the electronic permittivity, which by perturbation theory in r²SCAN is 2.41."], "values": {"band_gap_by_DD-RSH-CAM_in_eV": 9.03, "excess_of_the_least_direct_gap_over_the_band_gap_by_DD-RSH-CAM_in_eV": 0, "electronic_permittivity_by_r²SCAN": 2.41, "inverse_range_of_the_screening_in_Å⁻¹": 1.25}, "structure": {"cell": {"a": 5.606}, "sites": [["Na", "4a", 0, 0, 0], ["Cl", "4b", 0.5, 0.5, 0.5]], "relaxed_in": "r²SCAN", "starting_structure": "a measured one from the Crystallography Open Database"}, "notes_on_the_results": {"notes": ["The inverse range, μ = 1.25 Å⁻¹, is fitted to the screening, as calculated at 168 wavevectors in the random-phase approximation on r²SCAN's bands.", "Band gap in DD-RSH-CAM, without spin–orbit coupling: 9.03 eV, direct, at Γ."]}, "run_times": {"this_calculation": ["r²SCAN DFPT permittivity and Born charges with their ground state (2 atoms, 6×6×6 k-mesh): 7 s on 4 vCPUs (Intel Xeon).", "RPA@r²SCAN dielectric matrix at one q-point with its ground state (2 atoms, 2×2×2 k-mesh, 395 empty bands, 150 eV screening cutoff): 2 s on 4 vCPUs (Intel Xeon).", "DD-RSH-CAM single point (2 atoms, 5×5×5 k-mesh): 3 s on 16 vCPUs (AMD EPYC).", "DD-RSH-CAM's screened stand-in single point with band energies (2 atoms, 5×5×5 k-mesh, bands at 1 k-point): 4 s on 16 vCPUs (Intel Xeon).", "Together these used 2.5 vCPU-minutes."]}}